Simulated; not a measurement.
{"formula": "CsCrGe2Br8", "space_group": "P-3", "property": "magnetic ground state among collinear orders", "method": {"name": "r²SCAN+U+rVV10 (U = 1 eV on Cr)", "program": "dft", "known_error": "On oxides and halides with a U in our tests, it told rightly whether a magnet has a net moment or is an antiferromagnet in 158 of 184, missed measured ordered moments by 0.3 μB on average, and gave an order to 10 of 11 that really have none. Its competing phases and elements may have used any of our builds. Put on one zero, their energies agreed within 0.13 meV per atom in nine of ten, but about one magnetic run in fifty ended in another state."}, "notes": ["The moments are spins alone, and a site's is that within a sphere whose radius is about 0.4 of its atom's shortest bond.", "In our tests on five chlorides and bromides, the gap in r²SCAN with a U was up to 1.5 eV too narrow."], "caution": "Some of these results are doubtful; see the notes after them.", "structure": {"cell": {"a": 6.895, "c": 8.947}, "sites": [["Cs", "1a", 0, 0, 0], ["Cr", "1b", 0, 0, 0.5], ["Ge", "2d", "1/3", "2/3", 0.3393], ["Br", "2d", "1/3", "2/3", 0.0673], ["Br", "6g", 0.0711, 0.3268, 0.6625]], "relaxed_in": "r²SCAN+U+rVV10 (U = 1 eV on Cr)", "starting_structure": "a calculated one from the Alexandria database"}, "values": {"magnetic_order": "ferromagnetic", "kind_of_order_is_decided_in_this_method": false, "net_moment_μB_per_formula_unit": 3.0, "magnetisation_T": 0.095, "site_moments_μB": {"Cr": 2.89}, "list_of_orders": [{"order": "parallel spins", "energy_meV_per_magnetic_atom": 0}, {"order": "spins opposed in none of the Cr–Cr pairs at 6.89 Å and all at 8.95 Å", "energy_meV_per_magnetic_atom": 0.0}, {"order": "spins opposed in 2/3 of the Cr–Cr pairs at 6.89 Å and none at 8.95 Å", "energy_meV_per_magnetic_atom": 0.5}, {"order": "spins opposed in 2/3 of the Cr–Cr pairs at 6.89 Å and all at 8.95 Å", "energy_meV_per_magnetic_atom": 0.5}]}, "ground_state": {"method": "r²SCAN+U+rVV10", "program": "dft", "energy_above_hull_meV_per_atom": 36}, "notes_on_the_results": {"notes": ["By their coarse meshes of k-points, the list's energies can be several meV off.", "The lowest orders that were compared lie within 1 meV per magnetic atom of each other, so in this method the crystal would order only below about 10 K, if at all, unless other pairs of spins couple more strongly.", "The magnetic order is undecided, since the lowest states are too close to rank with confidence. One of them has opposed spins and no net moment, and the values are for another.", "This is the lowest state found from five collinear starts. The list's distances and energies, per Cr, are from rougher runs with fewer k-points, on the structure relaxed from parallel spins. With the full k-points, and relaxed only where that promised a gain, the best other state lies within 0.1 meV per Cr of it. In the rougher runs, an opposed order at +0.5 meV per Cr has a gap in r²SCAN+U+rVV10 that is 0.15 eV wider than parallel spins'. The list leaves out the state without moments, which lies at +3083."]}}